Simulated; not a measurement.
{"compound": "Ga2(NEt2)2(tBu)2H2", "formula": "C16H40Ga2N2", "g_per_mol": 400.0, "ligands_with_charges_guessed_from_their_bond_lengths": {"NEt2": "CC[N-]CC, bound by 1 N to 2 metal atoms", "tBu": "C[C-](C)C, bound by 1 C", "H": "[H-], bound by 1 H"}, "crystal": "The start is a measured structure (at 210 K, Luke Grocholl et al., 2002, doi:10.1021/ic011278a; COD 4318026). As it's used here, it's in P2_1/c and is made of molecules, with 2 C16H40Ga2N2 in a primitive cell.", "method": "Plane-wave PAW DFT in VASP 6.6.1, at 520 eV, without spin–orbit coupling. rev-vdW-DF2 relaxed the crystal, with its cell and in its starting symmetry unless a mode at Γ proved clearly unstable, and the free molecule. r²SCAN-D4, r²SCAN+rVV10 and, in all but the dearest crystals, PBE0-D4 are single points on those structures. The compound is taken to stay this crystal and to evaporate whole: melting, other crystal forms, the loss of a ligand and decomposition weren't calculated, so a value doesn't show that it can be sublimed. Each molecule is in a cube that keeps it over 9 Å from its images, with a dipole correction. The crystal's k-mesh is 2×2×2 for its energies, in a primitive cell of 9.2×10.3×11.4 Å, and repeats over at least 10.5 Å for its relaxation. PBE0's exact exchange is cut off at 7 Å in both phases. No other size of molecule was tried in the vapour. Its vibrations weren't calculated, so it has no vapour pressure, and the crystal's stability is untested.", "known_errors": ["In a check against measurements, rev-vdW-DF2 met our marks for enthalpies and temperatures, but missed our mark for changes between like compounds. They're mostly halides, carbonyls, cyclopentadienyls and β-diketonates, with no amide or alkoxide. Some vibrations, single points and gases' shapes were redone after its first scores.", "On 69 measured crystals the enthalpy's mean error was 13% in rev-vdW-DF2, 13% in r²SCAN-D4, 19% in r²SCAN+rVV10 and 11% in PBE0-D4, with biases of +8%, +3%, +17% and +3%. Part of that is the measurements', as two of one compound differ by 13% on average, in the 39 that have several. In rev-vdW-DF2 the change between 92 like pairs was off by 14 kJ/mol (81% of its mean size), with the right sign in 40 of the 53 changes of 10 kJ/mol or more.", "On 29, the kelvins at which a measured pressure is reached were off by 8%, 12%, 8% and 12%, in that order of methods, and the pressures by a mean 1.0, 1.6, 1.0 and 1.7 powers of ten. For the 16 metal-organics, hypothetical packings included, log10 of the calculated pressure over the measured one averaged +1.2, +1.9, +0.1 and +2.4, and 9 M(acac)3's entropies of sublimation were 12 to 20% too high, which r²SCAN+rVV10's high enthalpies offset.", "Hypothetical packings were off by 24% in 25 enthalpies and 15% in 6 temperatures, in rev-vdW-DF2. The worst temperature, ZrBr4's, was off by -44%.", "A second DFT program, our DFT code, repeated 44 early crystals' static energies on the same structures. It differed by a mean 1.5% in r²SCAN+rVV10, but was always lower in rev-vdW-DF2: by 4 to 7% for compounds with carbon, and by up to 18% for halides.", "In small crystals, 680 eV (six tested) or finer grids (five) moved the static energies by 0.6% at most. Another 3 Å on the least vacuum and the mesh's least repeat (eleven) moved them by up to 0.3%, or 2% in SbI3. A larger cell for the vibrations moved six crystals' entropies by up to 1.6%, and their lowest optical modes by up to 7%, but in 39 whose first cell had forces of over 0.04 eV/Å it moved the entropy by up to 6%, and in 17 of those a low mode by 10 to 58%. ", "For a random 30 early molecules of over 35 atoms, a longer search of the gas's shapes, from another seed, gained at most 0.6 kJ/mol (0.3% of the static energy). "], "spin": {"net_unpaired_electrons": "0", "about": "No other spin of the crystal's own molecule was calculated. The monomer's spin was chosen separately."}, "sublimation": [{"change": "Ga2(NEt2)2(tBu)2H2, crystal → Ga2(NEt2)2(tBu)2H2, gas", "static_energy_kJ_per_mol": {"rev-vdW-DF2": 119.2, "r²SCAN-D4": 106.2, "r²SCAN+rVV10": 120.5, "PBE0-D4": 101.7, "range": "18.8 kJ/mol, 17% of their mean size"}, "enthalpy_at_298_K_kJ_per_mol_guessed_as_2RT_less": {"rev-vdW-DF2": 114.3, "r²SCAN-D4": 101.2, "r²SCAN+rVV10": 115.5, "PBE0-D4": 96.7, "range": "18.8 kJ/mol, 18% of their mean size"}}, {"change": "1/2 Ga2(NEt2)2(tBu)2H2, crystal → GaC8H20N (the monomer), gas", "static_energy_kJ_per_mol": {"rev-vdW-DF2": 148.1, "r²SCAN-D4": 151.8, "r²SCAN+rVV10": 161.8, "PBE0-D4": 149.2, "range": "13.7 kJ/mol, 9% of their mean size"}, "enthalpy_at_298_K_kJ_per_mol_guessed_as_2RT_less": {"rev-vdW-DF2": 143.2, "r²SCAN-D4": 146.9, "r²SCAN+rVV10": 156.9, "PBE0-D4": 144.2, "range": "13.7 kJ/mol, 9% of their mean size"}}], "parts_of_the_first_static_energy_kJ_per_mol": {"parting_the_rigid_molecules_in_rev-vdW-DF2": 122.1, "their_relaxing_in_the_gas_in_rev-vdW-DF2": -2.9, "the_D4_term_of_r²SCAN-D4": 75.9, "the_D4_term_of_PBE0-D4": 115.9}, "in_rev-vdW-DF2": {"mean_bonds_Å": {"measured": {"Ga–C": 2.001, "Ga–N": 2.019}, "relaxed_crystal": {"Ga–C": 2.011, "Ga–N": 2.045}, "gas": {"Ga–C": 2.017, "Ga–N": 2.05}}, "crystal": {"density_g_per_cm3": 1.301, "short_contacts_between_molecules_Å": {"H···H": 2.25, "C···H": 3.0, "C···C": 3.58, "Ga···C": 4.32}, "space_group": "P2_1/c", "hall_symbol": "-P 2ybc", "cell_Å_and_degrees": [9.225, 11.393, 10.316, 90.0, 109.604, 90.0], "fractional_sites": "Ga 0.6288 0.9839 0.1276; N 0.5857 0.9431 0.9251; C 0.6279 0.9843 0.6995; C 0.7516 0.7609 0.9671; C 0.9539 0.0018 0.2590; C 0.8388 0.1917 0.1539; C 0.7964 0.1186 0.3665; C 0.6790 0.0063 0.8545; C 0.5904 0.8135 0.9093; C 0.8130 0.0822 0.2290; H 0.6945 0.0404 0.6529; H 0.6457 0.8924 0.6749; H 0.5050 0.0057 0.6500; H 0.7445 0.6645 0.9606; H 0.8265 0.7891 0.9092; H 0.8073 0.7852 0.0762; H 0.9433 0.9224 0.3166; H 0.0588 0.0490 0.3226; H 0.9736 0.9730 0.1640; H 0.7403 0.2527 0.1269; H 0.8615 0.1698 0.0585; H 0.9405 0.2408 0.2205; H 0.7790 0.0425 0.4260; H 0.6997 0.1799 0.3529; H 0.9026 0.1635 0.4314; H 0.6691 0.1008 0.8727; H 0.8022 0.9834 0.9021; H 0.5173 0.7750 0.9638; H 0.5384 0.7883 0.8000; H 0.6113 0.8620 0.1941"}, "gas": {"Ga2(NEt2)2(tBu)2H2": {"search": "The learned potential OrbMol-v2 relaxed 40 shaken starts, with any groups turned, and no other isomer tried. DFT relaxed the shape that it has in the crystal's start, and the potential's lowest. They ended within 0.3 kJ/mol.", "ligand_atoms_at_bonding_distance": "Ga has 1 C and 1 H and 2 N (×2)", "dipole_D": 0.0, "structure_Å": "Ga 0.335 -0.606 1.295; Ga -0.335 0.606 -1.295; N -1.129 -0.871 -0.115; N 1.129 0.871 0.115; C -2.100 -2.314 -1.956; C -2.988 -1.610 1.438; C 2.100 2.314 1.956; C 2.988 1.610 -1.438; C 0.590 -3.153 2.571; C 2.189 -2.926 0.664; C 2.558 -1.635 2.771; C -0.590 3.153 -2.571; C -2.189 2.926 -0.664; C -2.558 1.635 -2.771; C -1.091 -2.179 -0.818; C -2.466 -0.563 0.456; C 1.091 2.179 0.818; C 2.466 0.563 -0.456; C 1.494 -2.176 1.804; C -1.494 2.176 -1.804; H -3.140 -2.295 -1.597; H -1.974 -1.505 -2.693; H -1.947 -3.272 -2.476; H -3.937 -1.265 1.877; H -3.181 -2.579 0.953; H -2.274 -1.770 2.260; H 1.947 3.272 2.476; H 3.140 2.295 1.597; H 1.974 1.505 2.693; H 3.937 1.265 -1.877; H 3.181 2.579 -0.953; H 2.274 1.770 -2.260; H -0.177 -3.607 1.921; H 0.073 -2.663 3.413; H 1.194 -3.982 2.993; H 2.879 -2.283 0.096; H 1.473 -3.367 -0.047; H 2.791 -3.762 1.076; H 2.109 -1.094 3.620; H 3.266 -0.953 2.272; H 3.153 -2.471 3.192; H -0.073 2.663 -3.413; H -1.194 3.982 -2.993; H 0.177 3.607 -1.921; H -2.879 2.283 -0.096; H -1.473 3.367 0.047; H -2.791 3.762 -1.076; H -3.266 0.953 -2.272; H -3.153 2.471 -3.192; H -2.109 1.094 -3.620; H -0.075 -2.293 -1.229; H -1.234 -3.004 -0.096; H -2.377 0.401 0.979; H -3.202 -0.417 -0.356; H 0.075 2.293 1.229; H 1.234 3.004 0.096; H 2.377 -0.401 -0.979; H 3.202 0.417 0.356; H -0.377 0.161 2.482; H 0.377 -0.161 -2.482"}, "GaC8H20N (the monomer)": {"search": "The learned potential OrbMol-v2 relaxed 40 shaken starts, with its groups turned and its ligands swung about the metal. DFT relaxed the shape that it has in the crystal's start, and the potential's lowest. They ended within 0.3 kJ/mol.", "net_unpaired_electrons": 0, "ligand_atoms_at_bonding_distance": "Ga has 1 C and 1 H and 1 N", "dipole_D": 0.84, "structure_Å": "Ga -0.449 -0.411 0.579; N -0.791 0.550 -0.948; C 0.309 2.744 -1.450; C -2.448 -0.190 -2.676; C 2.191 -1.561 0.231; C 2.143 0.635 1.447; C 1.334 -1.444 2.580; C 0.237 1.238 -1.725; C -2.152 0.697 -1.462; C 1.417 -0.701 1.240; H -1.754 -0.973 1.240; H 1.086 3.217 -2.072; H -0.647 3.241 -1.672; H 0.549 2.930 -0.391; H -3.477 -0.027 -3.034; H -1.765 0.023 -3.513; H -2.336 -1.252 -2.408; H 1.714 -2.542 0.071; H 3.215 -1.754 0.607; H 2.289 -1.071 -0.751; H 1.622 1.284 2.170; H 2.257 1.201 0.509; H 3.161 0.452 1.846; H 0.822 -2.415 2.484; H 0.797 -0.859 3.345; H 2.352 -1.642 2.969; H 1.216 0.784 -1.503; H 0.068 1.073 -2.807; H -2.858 0.444 -0.653; H -2.348 1.755 -1.724"}}}, "run_times": ["r²SCAN single point on a molecule, to choose its spin, in VASP, 2 runs (30 to 60 atoms): 45 to 80 s each on 16 vCPUs (AMD EPYC).", "rev-vdW-DF2 relaxation of a crystal and its cell in VASP (120 atoms): 721 s on 16 vCPUs (AMD EPYC).", "single points on a crystal, up to r²SCAN+rVV10, in VASP (120 atoms): 370 s on 16 vCPUs (Intel Xeon).", "single points on a crystal, up to PBE0, in VASP (120 atoms): 2,459 s on 16 vCPUs (AMD EPYC).", "rev-vdW-DF2 single point on a molecule in its crystal's shape, in VASP (60 atoms): 137 s on 16 vCPUs (AMD EPYC).", "a search of a molecule's shapes, with the learned potential OrbMol-v2, 3 runs (30 to 60 atoms): 88 to 206 s each on 8 vCPUs (AMD EPYC, Intel Xeon).", "rev-vdW-DF2 relaxation of a molecule in VASP, 4 runs (30 to 60 atoms): 283 to 767 s each on 16 vCPUs (AMD EPYC).", "single points on a molecule, up to r²SCAN+rVV10, in VASP, 2 runs (30 to 60 atoms): 271 to 470 s each on 16 vCPUs (AMD EPYC).", "single points on a molecule, up to PBE0, in VASP, 2 runs (30 to 60 atoms): 303 to 746 s each on 16 vCPUs (AMD EPYC)."]}